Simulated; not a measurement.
{"formula": "Zr3Zn3C", "space_group": "Fd-3m", "property": "vacancy", "of": {"defect": "Zn vacancy", "site": ["Zn", "32e", 0.2047, 0.2047, 0.2047], "charge": 0}, "method": {"name": "r²SCAN supercell, relaxed in a fixed cell", "program": "dft", "known_error": "In 25 pure metals the vacancy's energy was 0.3 eV from the measured one on average and up to 1.1 eV off; no alloy or metallic compound was checked, and of magnetic compounds only two oxides, whose O vacancies were 0.3 and 0.9 eV too high."}, "notes": ["It is in a supercell of 56 atoms that repeats every 8.6 Å.", "In the compound the chemical potential of Zn is at most its element's, and wherever it is lower, the vacancy costs less by as much.", "An element's sites are numbered in the order in which the structure lists them."], "caution": "Some of these results are doubtful; see the notes after them.", "structure": {"origin_choice": 2, "cell": {"a": 12.182}, "sites": [["Zr", "48f", 0.4342, 0.125, 0.125], ["Zn", "16c", 0, 0, 0], ["Zn", "32e", 0.2047, 0.2047, 0.2047], ["C", "16d", 0.5, 0.5, 0.5]], "relaxed_in": "r²SCAN", "starting_structure": "a calculated one from the Materials Project"}, "values": {"formation_energy_with_its_atom_put_in_its_element_eV": 2.22, "the_same_with_no_atom_moved_eV": 2.26, "element_as": "hcp Zn (space group P6_3/mmc)", "change_of_net_moment_muB": null}, "ground_state": {"method": "r²SCAN", "program": "dft", "energy_above_hull_meV_per_atom": 0, "magnetic_order": "none"}, "notes_on_the_results": {"notes": ["Of the sites that DFT relaxed, the cheapest is Zn2.", "Relaxing moves the nearest atoms: 6 Zn by 0.02 Å inwards on average; 6 Zr by 0.01 Å outwards on average.", "A learned potential (PET-OMat) gave DFT its first guesses, and found no other low minimum by pushing the atoms around this vacancy. Also relaxed: Zn1, 0.16 eV higher (its largest move is Zr's 0.05 Å). That comparison is only on the relaxation's coarser k-points.", "It came out with a moment of 0.6 μB, which isn't settled, since r²SCAN gives false moments to some non-magnetic metals."]}, "run_times": {"this_property": ["The learned potential PET-OMat, relaxations of a supercell with a vacancy (55 atoms, 2 defect positions): 23 s on 16 vCPUs (Intel Xeon).", "r²SCAN relaxation in a fixed cell, 4 runs (25 k-points, 4 steps): from 23 s (55 atoms) to 3.1 min (55 atoms, spin-polarised) on 16 vCPUs (AMD EPYC), summing to 5.0 min.", "r²SCAN single point, 8 runs: from 8 s (55 atoms, 25 k-points) to 21 min (55 atoms, 200 k-points, spin-polarised) on 16 vCPUs (AMD EPYC), summing to 35 min.", "r²SCAN single point (28 atoms, 50 k-points): 18 s on 4 vCPUs (AMD EPYC).", "Together these used 11 vCPU-hours.", "Its runs, timed or not, include those on the perfect crystal, but not any shared ones behind its element's energy."]}}